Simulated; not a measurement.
{"step": "Ni(acac)2* → Ni(acac)* + acac*", "abbreviations": {"acac": "acetylacetonate, C5H7O2"}, "face": "NiSi(010)", "about": "Part of a network of reactions for the thermal atomic layer deposition of NiSi on itself. The slab was cut from the crystal at rev-vdW-DF2's lattice (a = 5.156, b = 3.364, c = 5.600 Å), and is 6.7 Å thick, with its lowest 40% of atoms held and Ni and Si outermost. In rev-vdW-DF2 its surface energy is 16% above that of the lowest face that was tried, (111), at chemical potentials midway between those of the film's equilibria with its two neighbouring solids. In rev-vdW-DF2's tests of this slab with Cl, CO and an adatom, a finer k-mesh than the energies' moved an energy of adsorption by up to 0.01 eV (0.9%), a wider cell (where the site was the same) by 0.05 eV (3.9%), and more held layers by 0.03 eV (2.3%), where the percentages are of those energies' mean size. Large adsorbates in the wide cell also shift the top atoms sideways, by up to 0.5 Å, which those tests don't cover. ", "method": "Plane-wave PAW DFT in our DFT code. rev-vdW-DF2 made the structures and vibrations, from starts that learned potentials proposed, and r²SCAN+rVV10, optB88-vdW and RPBE are single points on those structures. optB88-vdW is close kin to rev-vdW-DF2, so their agreement shows little, and RPBE has no dispersion, so it binds large fragments too weakly. A star marks what is adsorbed. Each fragment is alone in its cell on a clean face, where a film that grows is crowded and rough. Energies are electronic, with no zero-point energy unless they say so. The slab is Ni60Si60, with its lowest 48 atoms held, in a cell of 1.73 nm² by 25 Å, with a dipole correction. Its k-mesh is 2×2 shifted for structures and 3×3 shifted for energies, which are extrapolated from a Gaussian smearing of 0.2 eV. Each energy had a search for lower electronic states. rev-vdW-DF2's also tested for a magnet, and the other methods have spin only where it found one. Wavenumbers are with the slab held still, so by the reduced mass the stretch of a bond to one of its atoms is too low, by up to about half where that atom is much the lighter. Reactants and products are each at their lowest found, and apart, from runs that aren't among those timed here. For a metal complex that any cycle doses, a whole silane, H2, O2, O3 and N2O, that is only among the forms in which it lands from the gas. Free molecules and solids were relaxed in rev-vdW-DF2 too, in cells and meshes of their own, and each method has one cutoff for them and the slab. Atoms count as bonded within 1.22 times the sum of their covalent radii plus 0.1 Å, and hollows of different stacking aren't told apart.", "search": "The learned potential PET-MAD began 32 scans, and refined the lowest, which it also tried at 24 other places. Another learned potential climbed from 32 copies of the lowest tops. A second search began from a low pose of Ni(acac)2* that DFT had relaxed. DFT tried 3 of the lowest paths, and a lower one may exist. Moves between sites and conformers are taken to be faster than the step. One calculator jumped between all these structures, which is the likely cause of any warning on its trajectory's energy.", "known_errors": ["Against 15 barriers of small molecules on Ru, Rh, Ir and NiAl, derived from measurements (three are those of functionals that match molecular beams, one of them RPBE), the mean absolute error was 0.41 eV (46% of the mean size) in rev-vdW-DF2, 0.50 (55%) in r²SCAN+rVV10, 0.35 (39%) in optB88-vdW and 0.16 (18%) in RPBE. On average rev-vdW-DF2 put the 7 from the gas 0.56 eV (77%) too low, the 5 splittings on the surface 0.29 eV (31%) too low and the 3 recombinations 0.28 eV (22%) too high. In rev-vdW-DF2, 29 differences between them of over 0.2 eV (0.87 on average) were 58% off, and 86% had the right sign. So rev-vdW-DF2 missed our pass mark (0.2 eV and 25%, with differences under 50% off and 85% right in sign). RPBE met it. Trends between faces are barely tested. No measured case had a halogen, a precursor or a large ligand, or was on Mo or a silicide.", "In all 26 whole reactions that were checked against tabulated enthalpies (of metal halides, carbonyls and RuO₄), all four methods put the way from the gaseous precursor to the film too far uphill, by a mean 1.6 to 1.9 eV a molecule (47% to 57% of the mean size). Their spread doesn't show this error, and how it's shared among the steps is unknown.", "A random 162 steps were searched again on PET-MAD alone, about three times as hard and from another seed. In rev-vdW-DF2 its top was over 0.1 eV lower (about 14% of a typical barrier) in 24, and that much higher in 11. Only 10 of the lower ones were converged saddles that lead to the products, and those were at most 0.5 eV lower.", "As a test of the program alone, VASP made r²SCAN+rVV10 single points on the same structures for 1099 steps of smaller fragments without spin. Its barriers differed from our DFT code's by a mean 0.004 eV (0.6% of their mean size), and by at most 0.03."], "outcome": "On the lowest proposed path DFT couldn't converge this step's saddle, so the barrier is only an estimate, which may be too high or too low. The top is no stationary point: DFT relaxed it with its reacting coordinates held where PET-MAD's path was highest, and with springs on any other bond within the adsorbate that was about to part. Its distances from the slab were held too, as a first relaxation slid away from that point or was otherwise unsound. ", "reaction_energy_eV": {"rev-vdW-DF2": -1.42, "r²SCAN+rVV10": -1.78, "optB88-vdW": -1.31, "signs": "agree"}, "in_rev-vdW-DF2": {"apart": {"Ni(acac)2*": "Ni to 3 Ni and 3 Si; O to 1 Si (×2); O to 1 Ni; C to 1 Si; C to 1 Ni", "Ni(acac)*": "Ni to 4 Ni and 3 Si; C to 1 Si; O to 1 Si (×2); C to 1 Ni (×2)", "acac*": "C to 1 Ni and 1 Si; O to 1 Si (×2); C to 1 Ni; C to 1 Si"}, "at_the_top": {"bonds_to_the_slab_Å": {"Ni1–Si(s)": [2.24, 2.24, 2.32], "Ni1–Ni(s)": [2.56, 2.58, 2.59], "O7–Si(s)": [1.69], "O15–Ni(s)": [1.95], "C20–Si(s)": [1.98], "O21–Si(s)": [1.68], "C22–Ni(s)": [2.17]}, "own_bonds_Å": {"C2–C6": 1.5, "C6–O7": 1.33, "C6–C8": 1.37, "C8–C10": 1.43, "C10–C11": 1.5, "C10–O15": 1.26, "C16–C20": 1.53, "C20–O21": 1.43, "C20–C22": 1.53, "C22–C24": 1.43, "C24–C25": 1.51, "Ni1–O29": 1.97, "C24–O29": 1.3}, "bader_charge_e": -2.72, "bader_charges_e": {"Ni1": -0.05, "C2": 0.02, "C6": 0.62, "O7": -1.39, "C8": -0.01, "C10": 0.87, "C11": 0.01, "O15": -1.17, "C16": 0.03, "C20": -0.05, "O21": -1.3, "C22": -0.16, "C24": 0.71, "C25": 0.01, "O29": -1.13}, "work_function_eV": {"clean": 5.02, "with_it": 4.11}, "d_band_centre_of_the_bonded_atoms_when_clean_eV": -2.02, "largest_move_of_a_slab_atom_Å": 0.53, "wavenumbers_cm-1": "17 52 64 68 82 91 103 119 125 146 156 162 171 185 186 193 205 208 214 241 259 261 284 295 339 373 383 414 480 498 507 536 562 604 623 632 686 783 787 879 902 912 938 944 990 992 995 1007 1014 1023 1026 1067 1103 1178 1181 1219 1331 1340 1343 1343 1350 1362 1374 1405 1411 1413 1421 1424 1428 1431 1433 1509 1592 2882 2923 2924 2941 2969 2987 2991 3003 3010 3010 3035 3046 3047 3105", "structure_Å": "Ni1 0.00 0.00 0.50; C2 1.35 4.13 3.21; H3 0.95 4.13 4.23; H4 2.22 4.80 3.14; H5 0.59 4.55 2.52; C6 1.72 2.76 2.75; O7 2.29 2.75 1.55; C8 1.48 1.66 3.54; H9 1.05 1.87 4.52; C10 1.70 0.28 3.23; C11 1.39 -0.76 4.27; H12 1.32 -0.34 5.28; H13 2.14 -1.55 4.24; H14 0.42 -1.21 4.01; O15 2.08 -0.17 2.12; C16 -4.03 -2.13 2.90; H17 -4.07 -3.23 2.78; H18 -3.43 -1.90 3.79; H19 -5.06 -1.77 3.05; C20 -3.40 -1.49 1.66; O21 -2.09 -2.05 1.53; C22 -3.33 0.03 1.84; H23 -4.25 0.40 2.31; C24 -2.18 0.69 2.37; C25 -2.38 1.90 3.25; H26 -1.70 2.71 2.96; H27 -2.12 1.62 4.29; H28 -3.41 2.27 3.23; O29 -0.93 0.36 2.20; Si(s) 0.91 -0.79 -1.48; Ni(s) -1.56 -0.04 -1.55; Ni(s) 0.71 1.50 -1.49; Si(s) -1.18 1.79 -0.14; Si(s) -1.19 -1.86 0.12; Ni(s) 2.53 -0.33 0.23; Si(s) 2.51 1.96 0.07; Si(s) -4.51 -1.89 0.07; Ni(s) -3.41 1.40 0.15"}}, "notes": ["Whatever has over nine atoms other than H is in a wider cell than the rest. Each energy is taken against its own cell's clean slab.", "Another path has a saddle in rev-vdW-DF2, at +0.85 eV from this top."], "run_times": ["a search for a fragment's poses with the learned potential PET-MAD (149 atoms): 3,706 s on 16 vCPUs (Intel Xeon).", "a search for a step's saddles with the learned potential PET-MAD, 2 runs (149 atoms): 2,378 to 2,774 s each on 16 vCPUs (AMD EPYC).", "rev-vdW-DF2 search for a saddle and its ends in our DFT code, with the learned potential PET-MAD choosing the steps, 2 runs (149 atoms): 3,711 to 6,058 s each on 16 vCPUs (AMD EPYC, Intel Xeon).", "rev-vdW-DF2 relaxation of a slab in our DFT code (120 atoms): 128 s on 16 vCPUs (Intel Xeon).", "rev-vdW-DF2 single point on a slab in our DFT code, with a search for lower electronic states, 2 runs (120 atoms): 95 to 746 s each on 16 vCPUs (Intel Xeon).", "r²SCAN+rVV10 single point on a slab in our DFT code, with a search for lower electronic states, 2 runs (120 to 149 atoms): 400 to 472 s each on 16 vCPUs (AMD EPYC, Intel Xeon).", "optB88-vdW single point on a slab in our DFT code, with a search for lower electronic states, 2 runs (120 to 149 atoms): 105 to 124 s each on 16 vCPUs (AMD EPYC).", "RPBE single point on a slab in our DFT code, with a search for lower electronic states, 2 runs (120 to 149 atoms): 89 to 119 s each on 16 vCPUs (AMD EPYC, Intel Xeon).", "searches for saddles and their ends with a learned potential, and not DFT (149 atoms): 39 s on one shared H100.", "rev-vdW-DF2 relaxation of a held top in our DFT code, with the learned potential PET-MAD choosing the steps (149 atoms): 151 s on 16 vCPUs (AMD EPYC).", "a run of our DFT code that needed more memory (149 atoms): 1,181 s on 16 vCPUs (Intel Xeon).", "rev-vdW-DF2 single point on a slab in our DFT code, with a search for lower electronic states (149 atoms): 761 s on 32 vCPUs (Intel Xeon).", "rev-vdW-DF2 force constants of an adsorbate by finite differences in our DFT code, 5 runs (149 atoms): 1,063 to 2,441 s each on 16 vCPUs (AMD EPYC)."]}